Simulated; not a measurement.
{"material": "amorphous Zr₀.₇Ti₀.₃O₂ on GaP", "family": "amorphous insulators on silicon, germanium and other cubic channels", "design": {"channel": "GaP", "host": "Zr", "guest": "Ti", "share": 0.3, "nitrogen": 0}, "what": "one periodic stack of amorphous Zr₀.₇Ti₀.₃O₂ and GaP(001), with two interfaces", "formula": "Ga48Ti12Zr28O92P40", "method": "A stack is periodic, with two abrupt interfaces on GaP(001), and has no native oxide, interlayer, hydrogen or fixed charge. Both of the channel's faces end in Ga. The insulator has just enough extra anions to take the electrons of the faces' cut bonds. The insulator was melted and quenched between the faces by the learned potential PET-MAD, with every mass set to 25 u, under restraints that keep the channel whole, its back bonds free of anions, the anions apart and the film unpolarised. Then r²SCAN relaxed it for up to about eight steps at one k-point, with the channel's inner planes held, and lined up the two sides by the potentials at their atoms. The insulator's edges are medians over 6 cells of the glass alone, which PET-MAD quenched and r²SCAN relaxed. They are from PBE0 with 1/ε∞ of exact exchange, in one snapshot of PET-MAD's zero-point and 300 K vibrations. The channel's edges are HSE06's at r²SCAN's lattice, with the valence edge raised as spin–orbit coupling raises r²SCAN's. The code is our DFT code, but for the channel's lattice and spin–orbit shift and the glass's ε∞, which are VASP's.", "check_against_measurements": {"summary": "This method failed its check, against internal photoemission from one group on 12 channels and photoemission from seven groups on silicon. Between channels, a change in the insulator's conduction edge over the channel's valence edge was 0.68 eV off (root mean square), where 0.5 was allowed and predicting no change gives 0.70. A change of insulator was 0.69 eV off for electrons, against 0.64, and 0.87 for holes, against 0.92. Without silica, both were about twice as far off as predicting no change. Against internal photoemission, the conduction edges of insulators other than silica lay 0.5 eV too low on silicon, on average, and 0.5 eV too high on germanium. Barriers for holes were 0.7 eV too high on average, and Al₂O₃'s and HfO₂'s on silicon 0.9 to 2.3 eV too high. Nine of the alloy channels weren't compared, SiGe among them. The channel's gap, which the barrier for electrons subtracts, is unchecked, as are the density, the permittivity and the bonds.", "properties": {}}, "caveats": ["The potential feels no long-range field, and it sets where the ions near the interface end up, and so the interface's dipole. Melting eight pairs again in r²SCAN moved their mean barriers by up to 0.7 eV, and the standard errors leave that out.", "A stack has a gap if r²SCAN gives it over 0.3 eV at its one k-point. The others are averaged in, and the mean is unsound if they are the majority.", "By our own rule, a cell is partly crystallised if its cations' strongest Bragg peak is over half a perfect crystal's. Glassy ones have 0.15 to 0.4 of it, and some lie between.", "The hybrid's gaps of these glasses can miss those of real films by about 2 eV either way. Silica's is 9.9 eV against a measured 8.9 (Afanas'ev and Stesmans, 2000)."], "this_stack": {"electron_barrier_ev": 0.494, "hole_barrier_ev": 2.244, "r2scan_gap_at_one_k_point_ev": 1.894}, "mean_of_all_stacks": {"electron_barrier_ev": 0.54, "hole_barrier_ev": 2.2, "percent_with_a_gap": 100.0}, "partly_crystallised": false, "strongest_bragg_peak_of_the_cations": 0.385, "mean_atom_of_the_channel_faces": {"bonds_to_insulator_anions": 2.0, "bonds_to_insulator_cations": 0.062, "bonds_along_the_face": 0.0, "share_with_under_four_bonds": 0.0}, "largest_force_left_ev_angstrom": 0.095, "quench_ps": 13.8, "structure_from_learned_potential": {"lattice_angstrom": [[10.9, 0.0, 0.0], [0.0, 10.9, 0.0], [0.0, 0.0, 29.745]], "sites_fractional": [["Ga", 0.9923, 0.9616, 0.4571], ["Ga", 0.2449, 0.2654, 0.4604], ["Ga", 0.9831, 0.4801, 0.4603], ["Ga", 0.2708, 0.769, 0.4603], ["Ga", 0.4855, 0.9887, 0.4688], ["Ga", 0.7577, 0.2531, 0.4557], ["Ga", 0.5381, 0.5236, 0.4598], ["Ga", 0.7485, 0.755, 0.4519], ["P", 0.1223, 0.3799, 0.4111], ["P", 0.38, 0.1332, 0.4191], ["P", 0.1313, 0.8648, 0.4101], ["P", 0.3859, 0.6267, 0.4158], ["P", 0.6321, 0.3788, 0.4118], ["P", 0.8811, 0.1153, 0.414], ["P", 0.6148, 0.8836, 0.4137], ["P", 0.8767, 0.6202, 0.413], ["Ga", 0.9994, 0.2477, 0.3672], ["Ga", 0.2547, 0.0056, 0.3688], ["Ga", 0.0007, 0.7454, 0.3659], ["Ga", 0.2539, 0.5047, 0.3681], ["Ga", 0.5007, 0.2515, 0.3683], ["Ga", 0.7483, 0.0008, 0.3676], ["Ga", 0.5006, 0.7517, 0.3668], ["Ga", 0.7526, 0.5011, 0.3653], ["P", 0.125, 0.125, 0.3206], ["P", 0.375, 0.375, 0.3206], ["P", 0.125, 0.625, 0.3206], ["P", 0.375, 0.875, 0.3206], ["P", 0.625, 0.125, 0.3206], ["P", 0.875, 0.375, 0.3206], ["P", 0.625, 0.625, 0.3206], ["P", 0.875, 0.875, 0.3206], ["Ga", 0.0, 0.0, 0.2748], ["Ga", 0.25, 0.25, 0.2748], ["Ga", 0.0, 0.5, 0.2748], ["Ga", 0.25, 0.75, 0.2748], ["Ga", 0.5, 0.0, 0.2748], ["Ga", 0.75, 0.25, 0.2748], ["Ga", 0.5, 0.5, 0.2748], ["Ga", 0.75, 0.75, 0.2748], ["P", 0.125, 0.375, 0.229], ["P", 0.375, 0.125, 0.229], ["P", 0.125, 0.875, 0.229], ["P", 0.375, 0.625, 0.229], ["P", 0.625, 0.375, 0.229], ["P", 0.875, 0.125, 0.229], ["P", 0.625, 0.875, 0.229], ["P", 0.875, 0.625, 0.229], ["Ga", 0.0, 0.25, 0.1832], ["Ga", 0.25, 0.0, 0.1832], ["Ga", 0.0, 0.75, 0.1832], ["Ga", 0.25, 0.5, 0.1832], ["Ga", 0.5, 0.25, 0.1832], ["Ga", 0.75, 0.0, 0.1832], ["Ga", 0.5, 0.75, 0.1832], ["Ga", 0.75, 0.5, 0.1832], ["P", 0.125, 0.125, 0.1374], ["P", 0.375, 0.375, 0.1374], ["P", 0.125, 0.625, 0.1374], ["P", 0.375, 0.875, 0.1374], ["P", 0.625, 0.125, 0.1374], ["P", 0.875, 0.375, 0.1374], ["P", 0.625, 0.625, 0.1374], ["P", 0.875, 0.875, 0.1374], ["Ga", 0.0021, 0.9959, 0.0902], ["Ga", 0.2444, 0.2527, 0.0919], ["Ga", 0.9949, 0.5009, 0.0885], ["Ga", 0.2521, 0.7472, 0.0912], ["Ga", 0.499, 1.0, 0.0898], ["Ga", 0.749, 0.2524, 0.0904], ["Ga", 0.5001, 0.5004, 0.0921], ["Ga", 0.7461, 0.7519, 0.0897], ["P", 0.1165, 0.3679, 0.0405], ["P", 0.3675, 0.1272, 0.048], ["P", 0.1324, 0.8679, 0.0447], ["P", 0.3711, 0.6162, 0.0437], ["P", 0.6259, 0.3849, 0.0453], ["P", 0.866, 0.1172, 0.0457], ["P", 0.6163, 0.8702, 0.0389], ["P", 0.8664, 0.6271, 0.0422], ["Ga", 0.0076, 0.2148, 0.9982], ["Ga", 0.2442, 0.0091, 0.9992], ["Ga", 0.9953, 0.7542, 0.9992], ["Ga", 0.2651, 0.4722, 0.998], ["Ga", 0.4891, 0.2603, 0.0067], ["Ga", 0.7636, 0.9766, 0.9953], ["Ga", 0.4999, 0.7254, 0.9947], ["Ga", 0.7268, 0.5214, 0.993], ["O", 0.5257, 0.8349, 0.6578], ["O", 0.0353, 0.452, 0.806], ["O", 0.6027, 0.2869, 0.5892], ["O", 0.459, 0.2316, 0.8851], ["Ti", 0.5535, 0.6854, 0.9011], ["O", 0.0333, 0.6174, 0.7126], ["O", 0.1571, 0.1689, 0.8092], ["O", 0.6905, 0.3029, 0.6788], ["O", 0.0716, 0.9362, 0.5126], ["O", 0.7297, 0.191, 0.8766], ["O", 0.4477, 0.9925, 0.8725], ["Zr", 0.9042, 0.7925, 0.8191], ["Zr", 0.6219, 0.6578, 0.7536], ["O", 0.7504, 0.2277, 0.7732], ["Zr", 0.5628, 0.2064, 0.7676], ["O", 0.1266, 0.0655, 0.5904], ["Ti", 0.9879, 0.2238, 0.5192], ["Zr", 0.2355, 0.0259, 0.5351], ["O", 0.3883, 0.3284, 0.624], ["Ti", 0.3059, 0.6301, 0.8248], ["O", 0.8906, 0.0927, 0.5316], ["Zr", 0.3585, 0.3894, 0.9037], ["O", 0.5006, 0.5762, 0.7089], ["O", 0.639, 0.6608, 0.8391], ["Ti", 0.5494, 0.6488, 0.6499], ["O", 0.9287, 0.0742, 0.766], ["O", 0.8294, 0.221, 0.6004], ["O", 0.2523, 0.3508, 0.7705], ["O", 0.5697, 0.7241, 0.584], ["O", 0.6208, 0.6328, 0.9622], ["O", 0.8786, 0.5724, 0.64], ["O", 0.6212, 0.8352, 0.8955], ["O", 0.3832, 0.6224, 0.6398], ["O", 0.7672, 0.4381, 0.8476], ["O", 0.3525, 0.1726, 0.5351], ["O", 0.6091, 0.0694, 0.8147], ["O", 0.385, 0.3616, 0.9729], ["Zr", 0.9819, 0.0047, 0.9284], ["Zr", 0.8985, 0.8785, 0.5477], ["O", 0.2285, 0.97, 0.8432], ["O", 0.8301, 0.6753, 0.769], ["Zr", 0.883, 0.2462, 0.7225], ["O", 0.0471, 0.2973, 0.5673], ["O", 0.596, 0.091, 0.7115], ["Ti", 0.2911, 0.491, 0.6304], ["O", 0.9101, 0.8901, 0.9765], ["O", 0.1216, 0.8989, 0.9205], ["O", 0.418, 0.7352, 0.9383], ["O", 0.2506, 0.6675, 0.5086], ["Zr", 0.0064, 0.9533, 0.7115], ["Zr", 0.1003, 0.4635, 0.7392], ["O", 0.1401, 0.9124, 0.6657], ["O", 0.1307, 0.1651, 0.4916], ["O", 0.5754, 0.167, 0.9677], ["O", 0.422, 0.7568, 0.8528], ["O", 0.6962, 0.6749, 0.6921], ["Zr", 0.2996, 0.8632, 0.9002], ["Zr", 0.5941, 0.0982, 0.9098], ["Ti", 0.8578, 0.5131, 0.7986], ["Zr", 0.6671, 0.5895, 0.5509], ["Ti", 0.0961, 0.0078, 0.8063], ["Zr", 0.5324, 0.2275, 0.6548], ["O", 0.1078, 0.0897, 0.976], ["O", 0.5073, 0.5038, 0.8863], ["O", 0.0638, 0.2721, 0.7334], ["Ti", 0.0871, 0.3171, 0.8401], ["O", 0.5501, 0.9852, 0.5259], ["O", 0.2637, 0.4921, 0.8544], ["O", 0.2427, 0.5899, 0.77], ["O", 0.6264, 0.5224, 0.62], ["O", 0.2898, 0.3919, 0.4988], ["Ti", 0.6009, 0.486, 0.8319], ["O", 0.8933, 0.4365, 0.7434], ["O", 0.8982, 0.8214, 0.6895], ["O", 0.3391, 0.9509, 0.5905], ["O", 0.1935, 0.7157, 0.8639], ["O", 0.3423, 0.9692, 0.9525], ["Ti", 0.2175, 0.5243, 0.5324], ["Zr", 0.7776, 0.3923, 0.6259], ["Zr", 0.2412, 0.1889, 0.7331], ["O", 0.9377, 0.6342, 0.8489], ["O", 0.1641, 0.0203, 0.7466], ["O", 0.9285, 0.0988, 0.6776], ["Zr", 0.9636, 0.6019, 0.5786], ["O", 0.2279, 0.2663, 0.8788], ["Zr", 0.3901, 0.459, 0.7475], ["O", 0.0425, 0.5321, 0.5154], ["O", 0.8999, 0.3355, 0.4818], ["O", 0.2302, 0.506, 0.9388], ["O", 0.6666, 0.1975, 0.502], ["Zr", 0.3325, 0.1341, 0.8448], ["O", 0.4643, 0.5803, 0.7949], ["O", 0.7551, 0.8991, 0.8172], ["O", 0.506, 0.3581, 0.801], ["O", 0.1468, 0.5341, 0.596], ["O", 0.3605, 0.0513, 0.6845], ["O", 0.8597, 0.8631, 0.4788], ["O", 0.644, 0.6481, 0.4827], ["O", 0.0078, 0.7755, 0.5849], ["Zr", 0.0149, 0.2017, 0.6261], ["O", 0.8184, 0.702, 0.5451], ["Zr", 0.5667, 0.8809, 0.8317], ["O", 0.3339, 0.9128, 0.487], ["Zr", 0.8066, 0.0953, 0.8196], ["O", 0.7892, 0.4273, 0.9491], ["O", 0.5339, 0.8346, 0.7631], ["Zr", 0.4947, 0.9452, 0.7078], ["O", 0.0303, 0.6619, 0.9499], ["O", 0.8109, 0.4731, 0.5641], ["O", 0.9602, 0.9784, 0.8533], ["O", 0.3556, 0.4932, 0.5687], ["O", 0.9393, 0.3422, 0.6613], ["Ti", 0.2349, 0.0179, 0.639], ["Zr", 0.5331, 0.9078, 0.5869], ["O", 0.2486, 0.4549, 0.691], ["Zr", 0.4377, 0.3315, 0.554], ["O", 0.754, 0.0171, 0.9355], ["Zr", 0.0913, 0.5842, 0.8971], ["O", 0.443, 0.2871, 0.7164], ["O", 0.6866, 0.4963, 0.7745], ["O", 0.5674, 0.0719, 0.6179], ["O", 0.175, 0.1731, 0.6646], ["O", 0.9365, 0.1979, 0.9406], ["O", 0.0301, 0.8566, 0.7779], ["O", 0.0227, 0.4071, 0.8912], ["Zr", 0.7047, 0.128, 0.562], ["O", 0.7414, 0.9429, 0.5774], ["Ti", 0.8819, 0.6606, 0.6952], ["O", 0.3892, 0.1215, 0.7798], ["Zr", 0.8508, 0.3264, 0.9008], ["O", 0.9444, 0.2317, 0.8424], ["O", 0.5492, 0.4579, 0.5177]]}, "structure_after_r2scan": {"lattice_angstrom": [[10.9, 0.0, 0.0], [0.0, 10.9, 0.0], [0.0, 0.0, 29.745]], "sites_fractional": [["Ga", 0.9932, 0.9647, 0.4578], ["Ga", 0.2473, 0.2681, 0.4611], ["Ga", 0.985, 0.4823, 0.4607], ["Ga", 0.2723, 0.7719, 0.4608], ["Ga", 0.4861, 0.9913, 0.4694], ["Ga", 0.7583, 0.2557, 0.4568], ["Ga", 0.5396, 0.5267, 0.4611], ["Ga", 0.7505, 0.7569, 0.4534], ["P", 0.1234, 0.381, 0.4114], ["P", 0.3806, 0.1347, 0.4193], ["P", 0.1313, 0.8662, 0.4108], ["P", 0.3868, 0.6291, 0.4165], ["P", 0.6318, 0.3806, 0.4127], ["P", 0.8803, 0.1169, 0.4146], ["P", 0.6156, 0.8844, 0.4145], ["P", 0.8773, 0.6219, 0.4135], ["Ga", 0.9997, 0.2483, 0.3674], ["Ga", 0.2552, 0.006, 0.3689], ["Ga", 0.0014, 0.7465, 0.3661], ["Ga", 0.255, 0.5057, 0.3683], ["Ga", 0.5015, 0.2523, 0.3683], ["Ga", 0.7487, 0.0011, 0.3677], ["Ga", 0.502, 0.7525, 0.367], ["Ga", 0.7531, 0.5019, 0.3657], ["P", 0.125, 0.125, 0.3206], ["P", 0.375, 0.375, 0.3206], ["P", 0.125, 0.625, 0.3206], ["P", 0.375, 0.875, 0.3206], ["P", 0.625, 0.125, 0.3206], ["P", 0.875, 0.375, 0.3206], ["P", 0.625, 0.625, 0.3206], ["P", 0.875, 0.875, 0.3206], ["Ga", 0.0, 0.0, 0.2748], ["Ga", 0.25, 0.25, 0.2748], ["Ga", 0.0, 0.5, 0.2748], ["Ga", 0.25, 0.75, 0.2748], ["Ga", 0.5, 0.0, 0.2748], ["Ga", 0.75, 0.25, 0.2748], ["Ga", 0.5, 0.5, 0.2748], ["Ga", 0.75, 0.75, 0.2748], ["P", 0.125, 0.375, 0.229], ["P", 0.375, 0.125, 0.229], ["P", 0.125, 0.875, 0.229], ["P", 0.375, 0.625, 0.229], ["P", 0.625, 0.375, 0.229], ["P", 0.875, 0.125, 0.229], ["P", 0.625, 0.875, 0.229], ["P", 0.875, 0.625, 0.229], ["Ga", 0.0, 0.25, 0.1832], ["Ga", 0.25, 0.0, 0.1832], ["Ga", 0.0, 0.75, 0.1832], ["Ga", 0.25, 0.5, 0.1832], ["Ga", 0.5, 0.25, 0.1832], ["Ga", 0.75, 0.0, 0.1832], ["Ga", 0.5, 0.75, 0.1832], ["Ga", 0.75, 0.5, 0.1832], ["P", 0.125, 0.125, 0.1374], ["P", 0.375, 0.375, 0.1374], ["P", 0.125, 0.625, 0.1374], ["P", 0.375, 0.875, 0.1374], ["P", 0.625, 0.125, 0.1374], ["P", 0.875, 0.375, 0.1374], ["P", 0.625, 0.625, 0.1374], ["P", 0.875, 0.875, 0.1374], ["Ga", 0.0009, 0.997, 0.0904], ["Ga", 0.2442, 0.2537, 0.092], ["Ga", 0.9953, 0.5015, 0.089], ["Ga", 0.2519, 0.7474, 0.0916], ["Ga", 0.4993, 0.0005, 0.0901], ["Ga", 0.7487, 0.2529, 0.0905], ["Ga", 0.5006, 0.5003, 0.0919], ["Ga", 0.7457, 0.7525, 0.0898], ["P", 0.1185, 0.3709, 0.0407], ["P", 0.3673, 0.1275, 0.0484], ["P", 0.1307, 0.868, 0.0454], ["P", 0.3727, 0.6186, 0.0439], ["P", 0.6264, 0.3846, 0.0447], ["P", 0.8673, 0.1198, 0.0454], ["P", 0.6179, 0.8735, 0.0391], ["P", 0.8665, 0.6272, 0.0428], ["Ga", 0.0108, 0.2182, 0.9988], ["Ga", 0.2434, 0.0078, 0.0007], ["Ga", 0.9943, 0.7552, 0.9996], ["Ga", 0.2681, 0.4751, 0.9982], ["Ga", 0.489, 0.2588, 0.0065], ["Ga", 0.7651, 0.9803, 0.9951], ["Ga", 0.5006, 0.7303, 0.9952], ["Ga", 0.7273, 0.5239, 0.9934], ["O", 0.5235, 0.8404, 0.6597], ["O", 0.0478, 0.4633, 0.8073], ["O", 0.6033, 0.2906, 0.591], ["O", 0.4658, 0.2387, 0.8857], ["Ti", 0.5601, 0.6931, 0.9027], ["O", 0.0344, 0.6239, 0.7152], ["O", 0.1659, 0.1784, 0.8094], ["O", 0.6874, 0.3084, 0.6802], ["O", 0.0727, 0.9411, 0.5134], ["O", 0.7383, 0.1998, 0.8775], ["O", 0.451, 0.0, 0.8738], ["Zr", 0.9113, 0.802, 0.82], ["Zr", 0.6279, 0.6678, 0.7547], ["O", 0.7564, 0.2301, 0.7735], ["Zr", 0.5695, 0.2113, 0.7682], ["O", 0.1283, 0.07, 0.5914], ["Ti", 0.99, 0.2276, 0.5194], ["Zr", 0.2374, 0.029, 0.5353], ["O", 0.3886, 0.3308, 0.6245], ["Ti", 0.3133, 0.6408, 0.825], ["O", 0.8932, 0.0981, 0.5336], ["Zr", 0.3673, 0.3972, 0.9044], ["O", 0.5071, 0.5849, 0.7103], ["O", 0.6444, 0.6728, 0.8399], ["Ti", 0.5525, 0.6555, 0.651], ["O", 0.9407, 0.0829, 0.7681], ["O", 0.8297, 0.2238, 0.6035], ["O", 0.2613, 0.3584, 0.772], ["O", 0.5746, 0.7286, 0.586], ["O", 0.6245, 0.6398, 0.963], ["O", 0.883, 0.5785, 0.6414], ["O", 0.6244, 0.8453, 0.8973], ["O", 0.3875, 0.6238, 0.6406], ["O", 0.7757, 0.4479, 0.8479], ["O", 0.3535, 0.1769, 0.5349], ["O", 0.6144, 0.0786, 0.818], ["O", 0.3875, 0.364, 0.9732], ["Zr", 0.9839, 0.0077, 0.9299], ["Zr", 0.9008, 0.8821, 0.5486], ["O", 0.2308, 0.9817, 0.8455], ["O", 0.836, 0.6863, 0.77], ["Zr", 0.8935, 0.2512, 0.7246], ["O", 0.0468, 0.301, 0.5681], ["O", 0.5997, 0.0925, 0.7131], ["Ti", 0.2937, 0.4938, 0.6307], ["O", 0.9098, 0.8907, 0.9769], ["O", 0.1222, 0.8994, 0.9212], ["O", 0.4217, 0.7387, 0.9381], ["O", 0.2531, 0.6722, 0.5098], ["Zr", 0.0178, 0.9597, 0.7129], ["Zr", 0.1096, 0.4723, 0.7402], ["O", 0.1521, 0.9179, 0.6677], ["O", 0.1328, 0.1684, 0.4924], ["O", 0.5753, 0.1629, 0.9683], ["O", 0.4258, 0.7665, 0.8529], ["O", 0.7026, 0.6837, 0.6932], ["Zr", 0.3017, 0.8705, 0.9008], ["Zr", 0.6008, 0.1033, 0.9095], ["Ti", 0.8648, 0.523, 0.7994], ["Zr", 0.6695, 0.5927, 0.5524], ["Ti", 0.1004, 0.0203, 0.807], ["Zr", 0.5321, 0.2289, 0.6556], ["O", 0.1091, 0.0909, 0.9771], ["O", 0.5184, 0.5108, 0.8874], ["O", 0.0739, 0.2809, 0.7343], ["Ti", 0.0951, 0.3266, 0.8404], ["O", 0.5497, 0.9862, 0.5266], ["O", 0.2773, 0.5027, 0.855], ["O", 0.2524, 0.597, 0.7698], ["O", 0.6297, 0.5277, 0.6221], ["O", 0.2911, 0.3966, 0.4991], ["Ti", 0.6083, 0.4956, 0.8328], ["O", 0.901, 0.4389, 0.7466], ["O", 0.9065, 0.8313, 0.6896], ["O", 0.342, 0.959, 0.5911], ["O", 0.1978, 0.7232, 0.8634], ["O", 0.3433, 0.9665, 0.9549], ["Ti", 0.2196, 0.528, 0.5327], ["Zr", 0.778, 0.396, 0.6284], ["Zr", 0.2501, 0.1984, 0.7331], ["O", 0.9438, 0.6429, 0.8491], ["O", 0.1751, 0.0284, 0.7478], ["O", 0.9357, 0.1035, 0.6798], ["Zr", 0.9658, 0.6046, 0.5792], ["O", 0.2355, 0.277, 0.8789], ["Zr", 0.3983, 0.4659, 0.7486], ["O", 0.0446, 0.534, 0.516], ["O", 0.9011, 0.3384, 0.482], ["O", 0.2375, 0.5138, 0.9391], ["O", 0.669, 0.202, 0.5039], ["Zr", 0.3388, 0.1422, 0.8455], ["O", 0.4728, 0.5869, 0.7959], ["O", 0.7609, 0.9078, 0.8181], ["O", 0.5177, 0.3655, 0.8014], ["O", 0.1486, 0.5374, 0.5967], ["O", 0.3689, 0.0682, 0.6831], ["O", 0.861, 0.8666, 0.48], ["O", 0.646, 0.6501, 0.4841], ["O", 0.0104, 0.7782, 0.5856], ["Zr", 0.0159, 0.2058, 0.6267], ["O", 0.8208, 0.7044, 0.5459], ["Zr", 0.5718, 0.8884, 0.833], ["O", 0.3339, 0.9166, 0.4874], ["Zr", 0.8127, 0.1034, 0.8214], ["O", 0.7909, 0.432, 0.949], ["O", 0.5386, 0.8428, 0.7645], ["Zr", 0.4934, 0.9517, 0.7094], ["O", 0.0316, 0.6627, 0.9507], ["O", 0.8122, 0.4752, 0.5663], ["O", 0.9652, 0.9882, 0.854], ["O", 0.3569, 0.496, 0.5695], ["O", 0.9415, 0.3461, 0.663], ["Ti", 0.2395, 0.0265, 0.6392], ["Zr", 0.536, 0.9122, 0.5877], ["O", 0.2539, 0.4583, 0.6919], ["Zr", 0.4394, 0.3346, 0.5546], ["O", 0.7616, 0.024, 0.9354], ["Zr", 0.0985, 0.5917, 0.8978], ["O", 0.4469, 0.2927, 0.7179], ["O", 0.6949, 0.5077, 0.7757], ["O", 0.5734, 0.0744, 0.6188], ["O", 0.1767, 0.1796, 0.665], ["O", 0.9433, 0.2046, 0.9406], ["O", 0.0379, 0.866, 0.7788], ["O", 0.0311, 0.4153, 0.8919], ["Zr", 0.7079, 0.1323, 0.5637], ["O", 0.7432, 0.9463, 0.5779], ["Ti", 0.8859, 0.6711, 0.6953], ["O", 0.3962, 0.1264, 0.7805], ["Zr", 0.8593, 0.3339, 0.9015], ["O", 0.9518, 0.2418, 0.8419], ["O", 0.5513, 0.461, 0.5192]]}, "definitions": "The barrier for holes is the channel's valence edge less the insulator's, and that for electrons is the insulator's conduction edge less the channel's. By our own rule, the glass's valence edge passes over one filled level for every 20 anions, which in oxides usually puts it 0.2 to 0.7 eV under the highest, and with nitrogen can put it further. Its conduction edge passes over up to as many empty levels that are spread over fewer than ten atoms.", "run_times": ["r²SCAN and HSE06 on the channel's crystal in our DFT code (8 atoms): 15 s on 16 vCPUs (AMD EPYC).", "melt, quench and vibrations of the glass with PET-MAD, 6 runs (99 atoms): 1,515 to 1,631 s each on 4 vCPUs (AMD EPYC).", "r²SCAN relaxation of the glass in our DFT code, 6 runs (99 atoms): 95 to 451 s each on 16 vCPUs (AMD EPYC, Intel Xeon).", "levels of the glass in our DFT code, once with HSE06 and twice with dielectric-dependent PBE0, 6 runs (99 atoms): 178 to 382 s each on 16 vCPUs (AMD EPYC, Intel Xeon).", "melt and quench of the insulator on the channel with PET-MAD, 10 runs (220 atoms): 742 to 2,290 s each on 16 vCPUs (AMD EPYC, Intel Xeon).", "r²SCAN relaxation of the stack in our DFT code, 10 runs (220 atoms): 167 to 318 s each on 16 vCPUs (AMD EPYC, Intel Xeon)."]}